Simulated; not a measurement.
{"formula": "In2VCl2F2", "space_group": "C2/m", "property": "orbital make-up of the electronic states", "method": {"name": "r²SCAN+U+rVV10 (U = 1 eV on V), with Löwdin's projections of the states", "program": "our DFT code", "known_error": "In our tests on eleven compounds of Cr to Ni, VASP's U, which acts on other orbitals than our DFT code's, gave the d states 1 to 9 points more of the valence edge, in one made the lowest empty state another band's, and moved the d states' centre up by up to 0.4 eV and the anion's p down by up to 0.6 in the five where those were compared, while another choice of orbitals often changes a share by 10 to 60% of itself."}, "notes": ["Our DFT code projects the states on free atoms' orbitals, made orthogonal by Löwdin's method, and our own script averages over energy, so counts and shares are approximate.", "A shell's centre is the mean energy of the middle 80% of its filled states, over all its element's atoms, and its marks are the means around their 10% and 90% points. Its count includes its share of the bonds, so a formally empty shell has one too.", "What a shell has below the lowest energy that is counted, as in the 2s bands of N, O and F, is left out, so its count can be short.", "Energies are from the valence-band top, and states are counted down to −12 eV, or −17 for In 5s. A shell may have gaps between its marks, so its centre is a mean and needn't be a level. Weight in a distant band can pull a mark far out, and the centre too.", "The U lowers the filled states of the shell that it acts on and raises the empty ones, so these figures depend on its size.", "The shares of the highest filled and the lowest empty state are means over any states that are degenerate with them. Those within 0.3 eV can differ, since a flatter band nearby can outweigh that state.", "The rest of the states lies in shells that aren't named, such as most elements' outer s, or in no orbital, as between the atoms. Most metals' empty p shells aren't projected on, so their neighbours' counts and shares take in part of that weight.", "These states are calculated without spin–orbit coupling, which would split In 5p.", "The remaining notes are on the crystal's structure and ground state.", "In our tests on five chlorides and bromides, the gap in r²SCAN with a U was up to 1.5 eV too narrow. We have tested no fluoride, whose gap may be several eV too narrow.", "r²SCAN+U+rVV10 can choose the wrong magnetic order, or give one to a crystal that really has none."], "values": {"filled_shells": {"In 5s": {"electrons_per_atom": 1.7, "centre_eV": -2.99, "lower_mark_eV": -7.1, "upper_mark_eV": -1.0}, "In 5p": {"electrons_per_atom": 0.7, "centre_eV": -4.3, "lower_mark_eV": -6.8, "upper_mark_eV": -1.5}, "V 3d": {"electrons_per_atom": 3.5, "centre_eV": -0.89, "lower_mark_eV": -5.1, "upper_mark_eV": -0.1}, "Cl 3p": {"electrons_per_atom": 5.5, "centre_eV": -4.16, "lower_mark_eV": -5.4, "upper_mark_eV": -3.0}, "F 2p": {"electrons_per_atom": 5.6, "centre_eV": -6.04, "lower_mark_eV": -7.1, "upper_mark_eV": -4.3}}, "shares_within_0.3_eV_of_the_valence_band_top_percent": {"V 3d": 84, "Cl 3p": 6, "F 2p": 4, "In 5s": 3, "In 5p": 2, "the rest": 1}, "shares_within_0.3_eV_of_the_conduction_band_bottom_percent": {"In 5p": 80, "F 2p": 5, "Cl 3p": 4, "V 3d": 3, "In 5s": 2, "the rest": 7}, "shares_of_the_highest_filled_state_percent": {"V 3d": 73, "In 5s": 12, "Cl 3p": 8, "F 2p": 6, "In 5p": 1, "the rest": 1}, "shares_of_the_lowest_empty_state_percent": {"In 5p": 82, "F 2p": 4, "Cl 3p": 3, "V 3d": 3, "the rest": 7}}, "structure": {"cell": {"a": 12.476, "b": 3.534, "c": 8.093, "beta": 123.74}, "sites": [["In", "4i", 0.1664, 0, 0.7277], ["V", "2a", 0, 0, 0], ["Cl", "4i", 0.4228, 0, 0.7413], ["F", "4i", 0.1801, 0, 0.0421]], "relaxed_in": "r²SCAN+U+rVV10 (U = 1 eV on V)", "starting_structure": "a calculated one from the Alexandria database"}, "ground_state": {"method": "r²SCAN+U+rVV10", "program": "our DFT code", "energy_above_hull_meV_per_atom": 47, "magnetic_order": "antiferromagnetic"}, "run_times": {"this_property": ["Our DFT code, r²SCAN+U+rVV10 single point with density of states (14 atoms, 4×4×4 k-mesh, 9×9×9 k-mesh for the density of states, spin-polarised): 47 s on 16 vCPUs (AMD EPYC)."]}}